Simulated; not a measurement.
{"formula": "Zr4Cu3Au", "space_group": "Pmm2", "property": "magnetic ground state among collinear orders", "method": {"name": "r²SCAN", "program": "dft", "known_error": "On metals with no moment on V to Ni or in an f shell in our tests, it told rightly whether a magnet has a net moment or is an antiferromagnet in 4 of 7, gave moments to 7 of 18 that have no magnetic order, and made weak magnets' moments several times too large. Its competing phases and elements may have used any of our builds. Put on one zero, their energies agreed within 0.13 meV per atom in nine of ten, but about one magnetic run in fifty ended in another state."}, "notes": ["The moments are spins alone, and a site's is that within a sphere whose radius is about 0.4 of its atom's shortest bond.", "A label such as Zr1 counts that element's sites, in the structure's order.", "The values with spin–orbit coupling rest on a further run, with no atom moved and the spins started along c. All the others leave it out."], "caution": "Some of these results are doubtful; see the notes after them.", "structure": {"cell": {"a": 3.302, "b": 4.17, "c": 10.564}, "sites": [["Zr", "1a", 0, 0, 0], ["Zr", "1b", 0, 0.5, 0.3213], ["Zr", "1c", 0.5, 0, 0.5142], ["Zr", "1d", 0.5, 0.5, 0.8042], ["Cu", "1a", 0, 0, 0.7305], ["Cu", "1b", 0, 0.5, 0.59], ["Cu", "1c", 0.5, 0, 0.2439], ["Au", "1d", 0.5, 0.5, 0.0923]], "relaxed_in": "r²SCAN", "starting_structure": "a calculated one from the Alexandria database"}, "values": {"magnetic_order": "ferromagnetic", "kind_of_order_is_decided_in_this_method": false, "net_moment_μB_per_formula_unit": 0.16, "magnetisation_T": 0.013, "site_moments_μB": {"Zr1": -0.03, "Zr2": 0.05, "Zr3": 0.07}, "spin_polarisation_at_fermi_level_percent": -4, "with_spin_orbit": {"net_spin_moment_μB_per_formula_unit": 0.28}, "without_it_on_the_same_k_points": {"net_spin_moment_μB_per_formula_unit": 0.2}, "list_of_orders": [{"order": "parallel spins", "energy_meV_per_magnetic_atom": 0}, {"order": "no moments", "energy_meV_per_magnetic_atom": 0.4}]}, "ground_state": {"method": "r²SCAN", "program": "dft", "energy_above_hull_meV_per_atom": 53}, "notes_on_the_results": {"notes": ["By their coarse meshes of k-points, the list's energies can be several meV off.", "The polarisation is averaged over about 0.1 eV, and is negative since it favours the minority spin.", "In a separate calculation of its elastic constants at 0 K, a strain lowered the structure's energy, so it came out mechanically unstable. These values are for it undistorted.", "The magnetic order is undecided, since the lowest states are too close to rank with confidence. The values are for one of them. DFT often gives a metal weak moments that the real one lacks, so this one's may not be real.", "This is the lowest state found from nine collinear starts. The list's distances and energies, per magnetic atom, are from rougher runs with fewer k-points, on the structure relaxed from parallel spins. With the full k-points, and relaxed only where that promised a gain, the best other state lies 0.1 meV per magnetic atom higher. The atoms that count as magnetic here are half of the Zr."]}}